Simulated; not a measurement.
{"material": "VB on AlGaN₂(000-1)", "family": "contacts to nitride semiconductors", "design": {"semiconductor": "AlGaN2", "face": "(000-1)", "contact": "VB"}, "name": "VB on AlGaN₂(000-1)", "semiconductor": "AlGaN2", "semiconductor_face": "(000-1)", "contact": "VB", "contact_structure": "relaxed from COD 2107291", "contact_space_group": "Cmcm", "spin": "none, so any magnetic order is left out", "terminating_element": null, "segregated_element": null, "method": "Periodic cells of alternating semiconductor and contact, each with two interfaces and its own orientation of the contact, which takes the strain. The learned potential PET-MAD chose each cell's endings and arrangement. Our DFT code then relaxed all but the semiconductor's middle in r²SCAN (PAW, 480 eV). A barrier joins r²SCAN's Fermi level to the bulk's HSE06 band edges through the electrostatic potential in that middle, with spin–orbit coupling in the valence edge. It is the named face's, and the interface energy is the mean of that face's and the opposite one's. The interface energy is against the bulk semiconductor and the strained contact, whose strain energy is the learned potential's, at the chemical potentials given, which are in the middle of any range that is left free, and against the pure element for any added atoms. That with no reservoir has each cell at the potentials that favour it least, of those that the two crystals allow with the difference between the two mixed elements held as given. A relaxation has settled once its forces are under 0.12 eV/Å and the next step promises under 0.03 eV, or once they are under 0.35 eV/Å and two steps have gained under 0.03 eV.", "check_against_measurements": {"summary": "This method failed its comparison with measurements on such contacts. Against published electron barriers of 13 contacts on GaN and AlN, it was 1.16 eV off (root mean square), though studies of n-type and p-type layers differ by more than that among themselves. Within one study, the difference between two contacts was 1.00 eV off, which is worse than the 0.42 eV of predicting none. AlGaN₂, BN, most compounds and interface energies are unchecked. That comparison came before the search was made to favour stoichiometric faces, and a rerun of most of its cases was still worse than predicting none. The calculated gaps of GaN and AlN are 3.15 and 5.61 eV, against a measured 3.43 (Liu et al., MRS Proceedings) and 6.02 (Physical Review B 82, 075208, 2010). So these values are this method's, and aren't known to be a real contact's.", "properties": {}}, "notes": ["across this face the ordered alloy is a stack of pure planes, and each face is tried with only three of its four endings, so which parent compound's layer the contact meets, and a surplus of up to a plane, needn't be a preference", "on this polar face the barrier is rough, as the potential's slope in the semiconductor's middle is followed in a straight line to the face", "every interface is clean and at 0 K; the search lets the outer 3 to 4 Å of each crystal mix, which for a reactive metal can take up most or all of the contact, as that may be only 11 Å thick", "the search is short and can miss the lowest arrangement, and the barriers have no image lowering or band bending", "the k-mesh is shifted to leave out the zone's centre, so states at a band's very edge aren't sampled; a negative barrier means that the Fermi level lies in the band, and its size is rough", "VASP supplied the band edges' small steps from the k-mesh to the true extrema, and the spin–orbit shift", "the two mixed elements' chemical potentials differ as the energies of formation of AlN and GaN do, or as nearly as the contact allows", "in choosing the cells, any more or less N than a stoichiometric face has was priced at whichever end of the semiconductor's range of chemical potentials favours it least", "AlGaN₂ is an ordered crystal, which stands for the alloy with equal parts", "the search could add or remove outer atoms, so the element that meets the contact needn't be the one that usually ends this face"], "caution": "Some of these results are doubtful; see the notes after them.", "electron_barrier_eV": 1.21, "hole_barrier_eV": 2.97, "hse06_band_gap_eV": 4.18, "interface_energy_J_per_m2": 2.21, "interface_energy_with_no_reservoir_J_per_m2": 3.68, "values_are": "means over the cells", "cells_without_a_result": 0, "barrier_standard_error_eV": 0.14, "barrier_standard_error_is": "from the 0.27 eV by which such a contact's cells usually scatter", "chemical_potentials_against_the_elements_eV": {"Al": -2.6, "Ga": -0.65, "N": -0.65, "V": -0.92, "B": -0.92}, "cells": [{"contact_face": "(001)", "contact_strains_percent": [-2.0, -3.9], "area_angstrom2": 68.5, "formula": "Al32B55Ga32N74V61", "electron_barrier_eV": 1.18, "hole_barrier_eV": 3.0, "interface_energy_J_per_m2": 2.51, "rough_electron_barrier_at_the_opposite_face_eV": 1.32, "k_mesh": [4, 4, 1], "largest_force_eV_per_angstrom": 0.081, "relaxation_settled": true, "thickest_mixed_layer_angstrom": 1.4, "contact_atoms": 116, "contact_atoms_over_3.6_angstrom_from_the_semiconductors": 61, "structure_from_the_learned_potential": {"lattice_angstrom": [[6.291, 5.448, 0.0], [-6.291, 5.448, 0.0], [4.213, 0.395, 36.787]], "species": ["B", "B", "V", "B", "V", "B", "B", "V", "V", "B", "V", "V", "B", "V", "B", "B", "B", "V", "V", "B", "B", "V", "V", "V", "N", "V", "B", "V", "V", "B", "B", "V", "V", "V", "N", "N", "B", "N", "N", "V", "N", "N", "N", "Ga", "Ga", "N", "Ga", "Ga", "Ga", "N", "N", "Ga", "N", "Ga", "N", "N", "Ga", "N", "N", "Al", "Al", "Al", "Al", "Al", "Al", "Al", "Al", "N", "N", "N", "N", "N", "N", "N", "N", "Ga", "Ga", "Ga", "Ga", "Ga", "Ga", "Ga", "Ga", "N", "N", "N", "N", "N", "N", "N", "N", "Al", "Al", "Al", "Al", "Al", "Al", "Al", "Al", "N", "N", "N", "N", "N", "N", "N", "N", "Ga", "Ga", "Ga", "Ga", "Ga", "Ga", "Ga", "Ga", "N", "N", "N", "N", "N", "N", "N", "N", "Al", "Al", "Al", "Al", "Al", "Al", "Al", "Al", "N", "N", "N", "N", "N", "N", "N", "N", "Ga", "Ga", "Ga", "Ga", "Ga", "Ga", "Ga", "Ga", "N", "N", "N", "N", "N", "N", "N", "N", "Al", "Al", "Al", "Al", "Al", "Al", "Al", "Al", "N", "N", "N", "N", "N", "N", "N", "N", "B", "B", "B", "V", "V", "V", "V", "V", "V", "N", "N", "B", "V", "B", "V", "V", "B", "V", "B", "V", "V", "B", "B", "B", "B", "B", "V", "V", "V", "B", "V", "V", "V", "B", "B", "B", "B", "B", "B", "B", "B", "V", "V", "V", "V", "V", "V", "V", "V", "V", "V", "V", "V", "B", "B", "B", "B", "B", "B", "B", "B", "B", "B", "B", "B", "V", "V", "V", "V", "V", "V", "V", "V", "V", "V", "V", "V", "B", "B", "B", "B", "B", "B"], "cartesian_positions_angstrom": [[-0.947, 6.766, -14.014], [0.087, 9.513, -14.003], [-0.972, 2.122, -13.982], [1.142, 1.325, -13.987], [4.254, 4.842, -13.98], [-2.003, 4.045, -13.968], [3.227, 6.789, -13.949], [-3.077, 7.533, -13.979], [-4.122, 4.813, -13.972], [2.194, 4.059, -13.952], [1.123, 7.566, -13.96], [0.089, 4.841, -13.964], [4.185, 6.455, -12.538], [-1.061, 8.36, -12.542], [0.972, 9.188, -12.514], [-1.048, 3.733, -12.509], [3.128, 3.664, -12.501], [-2.081, 5.644, -12.517], [-0.042, 0.226, -12.52], [-4.255, 6.374, -12.504], [-0.031, 6.453, -12.497], [-3.121, 2.933, -12.406], [1.05, 2.923, -12.487], [2.126, 5.632, -12.359], [-0.972, 6.752, -11.228], [-3.094, 7.324, -11.005], [-0.067, 9.591, -11.047], [1.0, 7.692, -10.982], [4.238, 4.928, -11.009], [2.295, 3.86, -10.958], [1.038, 1.317, -11.003], [-1.042, 2.275, -10.94], [-4.262, 4.731, -10.902], [0.1, 4.848, -10.892], [2.944, 8.418, -10.266], [1.672, 6.205, -9.942], [2.981, 6.938, -10.083], [3.228, 3.584, -9.826], [-4.464, 6.411, -9.852], [-1.223, 8.143, -9.791], [0.468, 9.199, -9.726], [-0.404, 3.607, -9.734], [4.299, 6.368, -9.734], [-4.693, 6.392, -7.97], [3.08, 3.671, -7.898], [-1.534, 8.231, -7.392], [-0.041, 3.605, -7.872], [4.684, 6.337, -7.859], [0.138, 9.175, -7.774], [0.02, 0.08, -7.261], [1.556, 2.727, -7.265], [-1.581, 6.318, -8.038], [-3.138, 5.4, -7.355], [-3.128, 3.574, -8.01], [-0.033, 5.44, -7.272], [1.631, 8.126, -7.28], [1.533, 6.299, -7.915], [3.107, 5.44, -7.222], [-1.616, 2.707, -7.248], [-3.14, 5.436, -5.406], [-1.564, 8.173, -5.416], [-1.588, 2.725, -5.356], [-0.01, 5.449, -5.368], [1.599, 8.156, -5.362], [0.008, 0.026, -5.353], [1.574, 2.721, -5.362], [3.136, 5.441, -5.342], [-4.702, 6.352, -4.824], [3.158, 3.618, -4.828], [-3.148, 3.638, -4.809], [-1.582, 6.364, -4.847], [0.008, 9.08, -4.857], [4.715, 6.355, -4.808], [-0.004, 3.628, -4.819], [1.563, 6.35, -4.806], [-4.718, 6.356, -2.846], [3.145, 3.632, -2.846], [-3.145, 3.632, -2.846], [-1.573, 6.356, -2.846], [0.0, 9.08, -2.846], [4.718, 6.356, -2.846], [0.0, 3.632, -2.846], [1.573, 6.356, -2.846], [-3.145, 5.448, -2.178], [-1.573, 8.172, -2.178], [-1.573, 2.724, -2.178], [0.0, 5.448, -2.178], [1.573, 8.172, -2.178], [0.0, 0.0, -2.178], [1.573, 2.724, -2.178], [3.145, 5.448, -2.178], [-3.145, 5.448, -0.286], [-1.573, 8.172, -0.286], [-1.573, 2.724, -0.286], [0.0, 5.448, -0.286], [1.573, 8.172, -0.286], [0.0, 0.0, -0.286], [1.573, 2.724, -0.286], [3.145, 5.448, -0.286], [-4.718, 6.356, 0.286], [3.145, 3.632, 0.286], [-3.145, 3.632, 0.286], [-1.573, 6.356, 0.286], [0.0, 9.08, 0.286], [4.718, 6.356, 0.286], [0.0, 3.632, 0.286], [1.573, 6.356, 0.286], [-4.718, 6.356, 2.252], [3.145, 3.632, 2.252], [-3.145, 3.632, 2.252], [-1.573, 6.356, 2.252], [0.0, 9.08, 2.252], [4.718, 6.356, 2.252], [0.0, 3.632, 2.252], [1.573, 6.356, 2.252], [-3.145, 5.448, 2.919], [-1.573, 8.172, 2.919], [-1.573, 2.724, 2.919], [0.0, 5.448, 2.919], [1.573, 8.172, 2.919], [0.0, 0.0, 2.919], [1.573, 2.724, 2.919], [3.145, 5.448, 2.919], [-3.142, 5.441, 4.801], [-1.571, 8.168, 4.801], [-1.571, 2.729, 4.803], [0.002, 5.449, 4.807], [1.576, 8.171, 4.806], [-0.001, -0.001, 4.795], [1.571, 2.727, 4.797], [3.145, 5.456, 4.798], [-4.72, 6.353, 5.382], [3.146, 3.638, 5.376], [-3.145, 3.628, 5.412], [-1.577, 6.351, 5.4], [-0.0, 9.082, 5.397], [4.722, 6.359, 5.394], [0.002, 3.631, 5.4], [1.574, 6.357, 5.408], [3.156, 3.654, 7.303], [-4.713, 6.352, 7.31], [4.723, 6.378, 7.331], [-0.001, 9.075, 7.339], [-1.585, 6.336, 7.35], [0.005, 3.638, 7.349], [1.569, 6.36, 7.364], [-3.155, 3.619, 7.37], [-1.591, 8.171, 7.999], [1.606, 2.715, 7.995], [-0.005, 5.447, 8.039], [3.172, 5.458, 8.035], [-3.18, 5.443, 8.043], [0.004, 0.014, 8.042], [1.551, 8.176, 8.057], [-1.562, 2.727, 8.057], [-1.62, 8.122, 9.842], [1.623, 2.734, 9.832], [-0.024, 10.839, 9.876], [3.183, 5.482, 9.902], [-3.192, 5.407, 9.914], [0.008, 5.435, 9.925], [1.521, 8.156, 9.944], [-1.501, 2.764, 9.935], [-1.64, 6.313, 10.442], [1.6, 6.337, 10.458], [0.119, 3.61, 10.457], [-3.168, 3.6, 10.472], [-0.096, 9.058, 10.515], [3.166, 3.688, 10.545], [4.771, 6.41, 10.632], [-4.737, 6.397, 10.647], [3.14, 3.993, 12.118], [4.197, 6.688, 12.142], [-4.224, 6.637, 12.165], [0.783, 3.404, 12.343], [-0.018, 0.616, 12.359], [-2.992, 3.387, 12.373], [1.972, 6.164, 12.368], [-0.847, 8.733, 12.383], [-1.908, 6.079, 12.39], [-1.187, 4.17, 12.664], [-0.041, 6.912, 12.671], [2.181, 4.43, 13.669], [-3.061, 7.916, 13.722], [1.164, 1.723, 13.717], [4.25, 5.194, 13.738], [-0.979, 2.489, 13.795], [3.243, 7.176, 13.794], [-4.086, 5.205, 13.81], [0.108, 9.921, 13.816], [0.074, 5.245, 13.862], [1.15, 7.959, 13.872], [-0.932, 7.207, 13.923], [-1.996, 4.479, 13.939], [3.125, 4.082, 15.252], [-4.204, 6.817, 15.269], [4.18, 6.801, 15.288], [0.02, 0.597, 15.299], [1.072, 3.311, 15.298], [2.121, 6.032, 15.312], [1.042, 9.56, 15.323], [-1.038, 8.788, 15.339], [-3.131, 3.31, 15.352], [-2.086, 6.057, 15.37], [-1.054, 4.092, 15.382], [0.001, 6.835, 15.391], [3.26, 7.161, 16.813], [-1.984, 4.445, 16.845], [0.116, 9.906, 16.821], [-0.933, 7.182, 16.848], [1.164, 1.724, 16.797], [2.211, 4.44, 16.794], [1.144, 7.962, 16.834], [-4.106, 5.234, 16.815], [4.277, 5.22, 16.796], [-3.06, 7.953, 16.796], [-0.959, 2.488, 16.814], [0.096, 5.225, 16.835], [0.021, 0.598, 18.312], [1.069, 3.315, 18.305], [-3.127, 3.312, 18.319], [2.117, 6.036, 18.309], [-2.077, 6.044, 18.325], [-1.027, 8.773, 18.321], [4.188, 6.813, 18.31], [-1.054, 4.091, 18.322], [1.044, 9.552, 18.322], [-0.004, 6.824, 18.328], [-4.198, 6.825, 18.307], [3.14, 4.094, 18.302], [3.26, 7.166, 19.808], [-1.982, 4.445, 19.812], [0.116, 9.903, 19.82], [-0.932, 7.175, 19.817], [1.162, 1.726, 19.812], [2.211, 4.443, 19.806], [1.139, 7.953, 19.817], [-4.104, 5.231, 19.814], [4.285, 5.226, 19.81], [-3.055, 7.954, 19.809], [-0.958, 2.5, 19.812], [0.09, 5.225, 19.815], [0.023, 0.599, 21.327], [1.068, 3.317, 21.316], [-3.127, 3.316, 21.303], [2.117, 6.032, 21.304], [-2.08, 6.045, 21.299], [-1.025, 8.77, 21.311], [4.196, 6.82, 21.307], [-1.056, 4.093, 21.306], [1.042, 9.546, 21.316], [-0.007, 6.814, 21.31], [-4.202, 6.828, 21.311], [3.144, 4.101, 21.309]]}, "structure_relaxed_in_r2scan": {"lattice_angstrom": [[6.291, 5.448, 0.0], [-6.291, 5.448, 0.0], [4.191, 0.44, 36.803]], "species": ["B", "B", "V", "B", "V", "B", "B", "V", "V", "B", "V", "V", "B", "V", "B", "B", "B", "V", "V", "B", "B", "V", "V", "V", "N", "V", "B", "V", "V", "B", "B", "V", "V", "V", "N", "N", "B", "N", "N", "V", "N", "N", "N", "Ga", "Ga", "N", "Ga", "Ga", "Ga", "N", "N", "Ga", "N", "Ga", "N", "N", "Ga", "N", "N", "Al", "Al", "Al", "Al", "Al", "Al", "Al", "Al", "N", "N", "N", "N", "N", "N", "N", "N", "Ga", "Ga", "Ga", "Ga", "Ga", "Ga", "Ga", "Ga", "N", "N", "N", "N", "N", "N", "N", "N", "Al", "Al", "Al", "Al", "Al", "Al", "Al", "Al", "N", "N", "N", "N", "N", "N", "N", "N", "Ga", "Ga", "Ga", "Ga", "Ga", "Ga", "Ga", "Ga", "N", "N", "N", "N", "N", "N", "N", "N", "Al", "Al", "Al", "Al", "Al", "Al", "Al", "Al", "N", "N", "N", "N", "N", "N", "N", "N", "Ga", "Ga", "Ga", "Ga", "Ga", "Ga", "Ga", "Ga", "N", "N", "N", "N", "N", "N", "N", "N", "Al", "Al", "Al", "Al", "Al", "Al", "Al", "Al", "N", "N", "N", "N", "N", "N", "N", "N", "B", "B", "B", "V", "V", "V", "V", "V", "V", "N", "N", "B", "V", "B", "V", "V", "B", "V", "B", "V", "V", "B", "B", "B", "B", "B", "V", "V", "V", "B", "V", "V", "V", "B", "B", "B", "B", "B", "B", "B", "B", "V", "V", "V", "V", "V", "V", "V", "V", "V", "V", "V", "V", "B", "B", "B", "B", "B", "B", "B", "B", "B", "B", "B", "B", "V", "V", "V", "V", "V", "V", "V", "V", "V", "V", "V", "V", "B", "B", "B", "B", "B", "B"], "cartesian_positions_angstrom": [[-0.926, 6.723, -14.024], [0.11, 9.462, -14.007], [-0.951, 2.081, -14.006], [1.167, 1.278, -14.006], [4.27, 4.8, -14.005], [-1.98, 4.002, -13.982], [3.248, 6.758, -13.979], [-3.057, 7.479, -13.999], [-4.107, 4.767, -13.993], [2.218, 4.0, -13.983], [1.15, 7.524, -13.981], [0.11, 4.797, -14.001], [4.206, 6.412, -12.573], [-1.041, 8.318, -12.556], [0.996, 9.142, -12.523], [-1.01, 3.698, -12.539], [3.144, 3.608, -12.517], [-2.066, 5.595, -12.525], [-0.018, 0.186, -12.542], [-4.235, 6.331, -12.518], [0.0, 6.404, -12.526], [-3.076, 2.894, -12.411], [1.068, 2.869, -12.513], [2.16, 5.569, -12.455], [-0.96, 6.699, -11.223], [-3.085, 7.295, -10.991], [-0.048, 9.621, -11.026], [0.969, 7.646, -10.948], [4.243, 4.91, -11.014], [2.289, 3.855, -10.971], [1.026, 1.287, -10.999], [-1.059, 2.23, -10.967], [-4.226, 4.706, -10.943], [0.118, 4.818, -10.891], [2.985, 8.405, -10.262], [1.655, 6.225, -9.871], [2.985, 6.921, -10.076], [3.216, 3.574, -9.835], [-4.457, 6.378, -9.858], [-1.218, 8.126, -9.841], [0.488, 9.177, -9.725], [-0.402, 3.562, -9.746], [4.296, 6.339, -9.73], [-4.694, 6.394, -7.982], [3.087, 3.68, -7.916], [-1.534, 8.255, -7.364], [-0.05, 3.617, -7.892], [4.677, 6.342, -7.866], [0.137, 9.178, -7.804], [0.017, 0.084, -7.255], [1.557, 2.734, -7.266], [-1.61, 6.331, -8.096], [-3.154, 5.4, -7.334], [-3.134, 3.583, -8.064], [-0.05, 5.445, -7.264], [1.628, 8.14, -7.26], [1.519, 6.314, -7.907], [3.1, 5.448, -7.21], [-1.62, 2.713, -7.246], [-3.141, 5.439, -5.421], [-1.564, 8.178, -5.43], [-1.592, 2.73, -5.369], [-0.02, 5.455, -5.382], [1.598, 8.165, -5.37], [0.007, 0.027, -5.364], [1.569, 2.725, -5.377], [3.132, 5.442, -5.348], [-4.704, 6.358, -4.806], [3.152, 3.621, -4.808], [-3.146, 3.642, -4.79], [-1.585, 6.37, -4.822], [0.009, 9.086, -4.827], [4.712, 6.358, -4.793], [-0.007, 3.633, -4.803], [1.56, 6.355, -4.79], [-4.718, 6.356, -2.846], [3.145, 3.632, -2.846], [-3.145, 3.632, -2.846], [-1.573, 6.356, -2.846], [0.0, 9.08, -2.846], [4.718, 6.356, -2.846], [0.0, 3.632, -2.846], [1.573, 6.356, -2.846], [-3.145, 5.448, -2.178], [-1.573, 8.172, -2.178], [-1.573, 2.724, -2.178], [0.0, 5.448, -2.178], [1.573, 8.172, -2.178], [0.0, 0.0, -2.178], [1.573, 2.724, -2.178], [3.145, 5.448, -2.178], [-3.145, 5.448, -0.286], [-1.573, 8.172, -0.286], [-1.573, 2.724, -0.286], [0.0, 5.448, -0.286], [1.573, 8.172, -0.286], [0.0, 0.0, -0.286], [1.573, 2.724, -0.286], [3.145, 5.448, -0.286], [-4.718, 6.356, 0.286], [3.145, 3.632, 0.286], [-3.145, 3.632, 0.286], [-1.573, 6.356, 0.286], [0.0, 9.08, 0.286], [4.718, 6.356, 0.286], [0.0, 3.632, 0.286], [1.573, 6.356, 0.286], [-4.718, 6.356, 2.252], [3.145, 3.632, 2.252], [-3.145, 3.632, 2.252], [-1.573, 6.356, 2.252], [0.0, 9.08, 2.252], [4.718, 6.356, 2.252], [0.0, 3.632, 2.252], [1.573, 6.356, 2.252], [-3.145, 5.448, 2.919], [-1.573, 8.172, 2.919], [-1.573, 2.724, 2.919], [0.0, 5.448, 2.919], [1.573, 8.172, 2.919], [0.0, 0.0, 2.919], [1.573, 2.724, 2.919], [3.145, 5.448, 2.919], [-3.142, 5.44, 4.813], [-1.572, 8.167, 4.812], [-1.571, 2.729, 4.815], [0.002, 5.448, 4.82], [1.576, 8.17, 4.819], [-0.001, -0.003, 4.806], [1.572, 2.726, 4.808], [3.145, 5.454, 4.81], [-4.718, 6.353, 5.371], [3.147, 3.637, 5.371], [-3.144, 3.628, 5.402], [-1.576, 6.352, 5.392], [-0.002, 9.081, 5.387], [4.723, 6.358, 5.382], [0.004, 3.63, 5.39], [1.576, 6.356, 5.397], [3.159, 3.651, 7.32], [-4.706, 6.35, 7.317], [4.725, 6.376, 7.336], [-0.003, 9.069, 7.347], [-1.585, 6.335, 7.365], [0.009, 3.633, 7.358], [1.574, 6.359, 7.374], [-3.154, 3.617, 7.382], [-1.589, 8.169, 7.989], [1.609, 2.711, 7.978], [0.001, 5.444, 8.007], [3.177, 5.457, 8.013], [-3.176, 5.44, 8.025], [0.008, 0.01, 8.006], [1.55, 8.174, 8.029], [-1.558, 2.724, 8.028], [-1.627, 8.123, 9.867], [1.613, 2.731, 9.848], [-0.016, 10.842, 9.858], [3.188, 5.486, 9.914], [-3.185, 5.394, 9.937], [0.014, 5.432, 9.923], [1.534, 8.15, 9.955], [-1.508, 2.762, 9.942], [-1.625, 6.307, 10.401], [1.602, 6.333, 10.419], [0.109, 3.616, 10.424], [-3.161, 3.587, 10.426], [-0.09, 9.067, 10.486], [3.147, 3.692, 10.516], [4.79, 6.399, 10.593], [-4.748, 6.385, 10.625], [3.207, 3.915, 12.079], [4.192, 6.704, 12.124], [-4.205, 6.607, 12.145], [0.724, 3.413, 12.382], [-0.018, 0.606, 12.338], [-3.028, 3.353, 12.392], [1.969, 6.23, 12.38], [-0.748, 8.725, 12.381], [-1.906, 6.102, 12.39], [-1.187, 4.175, 12.663], [0.003, 6.918, 12.684], [2.189, 4.446, 13.647], [-3.069, 7.921, 13.717], [1.17, 1.719, 13.724], [4.245, 5.195, 13.734], [-0.988, 2.478, 13.786], [3.253, 7.186, 13.841], [-4.091, 5.193, 13.808], [0.114, 9.924, 13.824], [0.069, 5.253, 13.878], [1.166, 7.97, 13.905], [-0.926, 7.211, 13.933], [-2.008, 4.481, 13.927], [3.116, 4.085, 15.244], [-4.214, 6.815, 15.267], [4.178, 6.804, 15.302], [0.012, 0.599, 15.308], [1.067, 3.309, 15.292], [2.115, 6.04, 15.316], [1.033, 9.564, 15.336], [-1.041, 8.791, 15.343], [-3.126, 3.32, 15.363], [-2.079, 6.058, 15.358], [-1.064, 4.096, 15.38], [-0.005, 6.843, 15.397], [3.261, 7.166, 16.828], [-1.981, 4.454, 16.847], [0.112, 9.906, 16.827], [-0.934, 7.181, 16.852], [1.164, 1.722, 16.801], [2.214, 4.44, 16.793], [1.143, 7.961, 16.835], [-4.108, 5.233, 16.814], [4.276, 5.22, 16.792], [-3.065, 7.952, 16.793], [-0.958, 2.492, 16.806], [0.096, 5.227, 16.827], [0.017, 0.603, 18.312], [1.067, 3.32, 18.303], [-3.13, 3.321, 18.322], [2.112, 6.04, 18.314], [-2.083, 6.05, 18.327], [-1.033, 8.777, 18.322], [4.183, 6.817, 18.31], [-1.06, 4.097, 18.32], [1.037, 9.554, 18.321], [-0.012, 6.827, 18.328], [-4.205, 6.826, 18.304], [3.137, 4.097, 18.298], [3.262, 7.168, 19.812], [-1.983, 4.449, 19.816], [0.116, 9.902, 19.818], [-0.933, 7.174, 19.818], [1.162, 1.73, 19.811], [2.213, 4.444, 19.808], [1.139, 7.95, 19.81], [-4.106, 5.232, 19.809], [4.284, 5.227, 19.804], [-3.056, 7.953, 19.803], [-0.96, 2.501, 19.807], [0.088, 5.224, 19.812], [0.023, 0.601, 21.32], [1.065, 3.326, 21.317], [-3.127, 3.321, 21.309], [2.116, 6.037, 21.306], [-2.083, 6.049, 21.305], [-1.027, 8.77, 21.311], [4.195, 6.826, 21.304], [-1.06, 4.096, 21.302], [1.038, 9.544, 21.31], [-0.012, 6.818, 21.303], [-4.208, 6.832, 21.298], [3.143, 4.106, 21.301]]}}, {"contact_face": "(001)", "contact_strains_percent": [4.0, -4.9], "area_angstrom2": 60.0, "formula": "Al28B42Ga28N64V46", "electron_barrier_eV": 1.07, "hole_barrier_eV": 3.12, "interface_energy_J_per_m2": 2.41, "rough_electron_barrier_at_the_opposite_face_eV": 1.53, "k_mesh": [4, 4, 1], "largest_force_eV_per_angstrom": 0.06, "relaxation_settled": true, "thickest_mixed_layer_angstrom": 0.6, "contact_atoms": 88, "contact_atoms_over_3.6_angstrom_from_the_semiconductors": 48, "structure_from_the_learned_potential": {"lattice_angstrom": [[6.291, 5.448, 0.0], [-7.864, 2.724, 0.0], [5.964, 1.78, 35.102]], "species": ["B", "B", "V", "V", "V", "B", "V", "B", "B", "V", "V", "B", "B", "B", "V", "B", "B", "V", "V", "V", "B", "V", "B", "V", "V", "V", "V", "B", "N", "N", "N", "B", "N", "N", "N", "V", "N", "Ga", "N", "Ga", "Ga", "Ga", "N", "Ga", "N", "N", "N", "N", "Ga", "N", "Ga", "Al", "Al", "Al", "Al", "Al", "Al", "Al", "N", "N", "N", "N", "N", "N", "N", "Ga", "Ga", "Ga", "Ga", "Ga", "Ga", "Ga", "N", "N", "N", "N", "N", "N", "N", "Al", "Al", "Al", "Al", "Al", "Al", "Al", "N", "N", "N", "N", "N", "N", "N", "Ga", "Ga", "Ga", "Ga", "Ga", "Ga", "Ga", "N", "N", "N", "N", "N", "N", "N", "Al", "Al", "Al", "Al", "Al", "Al", "Al", "N", "N", "N", "N", "N", "N", "N", "Ga", "Ga", "Ga", "Ga", "Ga", "Ga", "Ga", "N", "N", "N", "N", "N", "N", "N", "Al", "Al", "Al", "Al", "Al", "Al", "Al", "N", "N", "N", "N", "N", "N", "N", "B", "B", "B", "V", "V", "V", "V", "V", "N", "B", "V", "V", "B", "V", "V", "B", "V", "B", "B", "B", "B", "B", "B", "V", "V", "V", "V", "V", "B", "V", "V", "V", "V", "V", "B", "B", "B", "B", "B", "B", "B", "B", "B", "B", "V", "V", "V", "V", "V", "V", "V", "V", "V", "V", "B", "B", "B", "B", "B"], "cartesian_positions_angstrom": [[-0.951, 1.484, -13.949], [-0.011, 4.243, -13.952], [-3.234, 2.281, -13.937], [1.17, 2.286, -13.94], [-2.292, 5.023, -13.915], [-4.395, 4.217, -13.919], [-1.342, 7.74, -13.91], [4.392, 4.215, -13.89], [0.954, 6.956, -13.912], [2.124, 5.002, -13.912], [-1.207, 3.095, -12.528], [-0.019, 1.187, -12.482], [-3.427, 3.866, -12.472], [0.887, 3.901, -12.493], [-5.527, 3.119, -12.417], [1.911, 6.6, -12.457], [-2.533, 6.614, -12.387], [4.164, 5.804, -12.366], [-0.223, 5.89, -12.457], [3.241, 3.064, -12.378], [-0.916, 1.644, -11.021], [1.072, 2.386, -10.974], [-0.149, 4.242, -11.063], [-3.192, 2.189, -10.975], [-2.216, 4.95, -10.945], [-1.307, 7.839, -10.977], [1.869, 4.952, -10.869], [-5.465, 1.875, -10.636], [-1.668, 0.781, -10.129], [-5.915, 3.359, -10.141], [2.869, 3.025, -10.21], [-4.698, 4.273, -10.198], [1.719, 6.569, -9.808], [0.419, 3.944, -9.8], [-3.374, 3.799, -9.782], [4.3, 4.308, -10.364], [-1.91, 6.399, -9.697], [1.568, 6.374, -7.925], [3.159, 5.438, -7.331], [0.022, 3.683, -7.972], [-3.149, 3.637, -7.894], [-1.581, 6.344, -7.854], [-1.548, 2.718, -7.37], [-1.578, 0.916, -8.035], [0.008, 5.47, -7.255], [1.563, 2.695, -7.308], [-1.585, 8.203, -7.323], [-4.712, 2.723, -7.235], [-6.268, 3.591, -7.864], [-3.159, 5.436, -7.214], [3.139, 3.59, -7.817], [-4.713, 2.72, -5.346], [-3.145, 5.442, -5.332], [-1.563, 2.72, -5.412], [0.006, 5.452, -5.363], [-0.007, 0.011, -5.384], [1.564, 2.718, -5.368], [3.154, 5.45, -5.381], [-6.296, 3.631, -4.824], [3.135, 3.633, -4.826], [-3.132, 3.62, -4.82], [-1.571, 6.367, -4.823], [-1.575, 0.912, -4.839], [-0.004, 3.628, -4.836], [1.584, 6.348, -4.82], [-6.291, 3.632, -2.846], [3.145, 3.632, -2.846], [-3.145, 3.632, -2.846], [-1.573, 6.356, -2.846], [-1.573, 0.908, -2.846], [0.0, 3.632, -2.846], [1.573, 6.356, -2.846], [-4.718, 2.724, -2.178], [-3.145, 5.448, -2.178], [-1.573, 2.724, -2.178], [0.0, 5.448, -2.178], [0.0, 0.0, -2.178], [1.573, 2.724, -2.178], [3.145, 5.448, -2.178], [-4.718, 2.724, -0.286], [-3.145, 5.448, -0.286], [-1.573, 2.724, -0.286], [0.0, 5.448, -0.286], [0.0, 0.0, -0.286], [1.573, 2.724, -0.286], [3.145, 5.448, -0.286], [-6.291, 3.632, 0.286], [3.145, 3.632, 0.286], [-3.145, 3.632, 0.286], [-1.573, 6.356, 0.286], [-1.573, 0.908, 0.286], [0.0, 3.632, 0.286], [1.573, 6.356, 0.286], [-6.291, 3.632, 2.252], [3.145, 3.632, 2.252], [-3.145, 3.632, 2.252], [-1.573, 6.356, 2.252], [-1.573, 0.908, 2.252], [0.0, 3.632, 2.252], [1.573, 6.356, 2.252], [-4.718, 2.724, 2.919], [-3.145, 5.448, 2.919], [-1.573, 2.724, 2.919], [0.0, 5.448, 2.919], [0.0, 0.0, 2.919], [1.573, 2.724, 2.919], [3.145, 5.448, 2.919], [-4.717, 2.729, 4.798], [-3.143, 5.449, 4.803], [-1.575, 2.728, 4.796], [-0.004, 5.451, 4.8], [0.005, -0.001, 4.806], [1.578, 2.72, 4.802], [3.146, 5.445, 4.802], [-6.284, 3.629, 5.409], [3.149, 3.625, 5.402], [-3.149, 3.633, 5.411], [-1.576, 6.353, 5.409], [-1.572, 0.914, 5.379], [-0.001, 3.63, 5.382], [1.57, 6.363, 5.383], [0.002, 3.63, 7.313], [-1.574, 0.924, 7.312], [1.571, 6.368, 7.315], [-3.156, 3.642, 7.358], [3.154, 3.614, 7.351], [-6.284, 3.627, 7.361], [-1.579, 6.353, 7.364], [3.142, 5.454, 7.962], [0.018, 5.435, 8.007], [-0.017, 0.017, 8.011], [-1.577, 2.743, 8.035], [1.557, 2.727, 8.03], [-4.706, 2.715, 8.094], [-3.138, 5.436, 8.095], [3.147, 5.436, 9.797], [0.024, 5.429, 9.858], [-0.042, 0.054, 9.872], [-1.574, 2.683, 9.88], [1.563, 2.747, 9.892], [-4.734, 2.696, 9.979], [-3.112, 5.522, 9.995], [-1.452, 6.42, 10.403], [3.135, 3.665, 10.405], [-6.306, 3.642, 10.457], [-1.647, 0.914, 10.461], [1.594, 6.29, 10.526], [-0.059, 3.629, 10.57], [-3.137, 3.621, 10.689], [1.565, 6.032, 12.08], [0.504, 3.318, 12.088], [-3.709, 3.319, 12.172], [-1.651, 4.138, 12.272], [-2.442, 1.293, 12.279], [2.788, 3.941, 12.303], [-0.898, 6.73, 12.306], [-6.123, 4.043, 12.325], [-2.739, 5.944, 12.594], [2.521, 5.679, 13.61], [-4.945, 2.178, 13.65], [0.411, 4.903, 13.662], [-2.807, 2.95, 13.665], [-0.545, 2.159, 13.699], [4.8, 4.854, 13.73], [-7.236, 2.922, 13.73], [-4.005, 4.894, 13.741], [1.572, 2.945, 13.742], [-1.876, 5.625, 13.84], [1.564, 6.009, 15.163], [-3.785, 3.268, 15.188], [0.611, 3.282, 15.191], [-0.327, 0.551, 15.205], [-2.622, 1.346, 15.191], [2.732, 4.078, 15.212], [-1.663, 4.047, 15.23], [-6.08, 4.063, 15.228], [-0.717, 6.794, 15.238], [-2.843, 5.998, 15.279], [-0.548, 2.156, 16.697], [0.398, 4.882, 16.691], [-4.017, 4.87, 16.711], [-4.952, 2.153, 16.692], [4.795, 4.886, 16.711], [-2.843, 2.942, 16.699], [-1.893, 5.664, 16.728], [1.563, 2.952, 16.7], [-7.247, 2.948, 16.71], [2.507, 5.678, 16.687], [-3.791, 3.27, 18.198], [-2.849, 5.994, 18.199], [0.616, 3.281, 18.19], [-0.327, 0.558, 18.194], [1.558, 6.003, 18.187], [-6.073, 4.069, 18.191], [2.731, 4.07, 18.186], [-1.672, 4.062, 18.2], [-2.615, 1.346, 18.191], [-0.726, 6.793, 18.196], [-0.551, 2.167, 19.68], [0.396, 4.882, 19.688], [-4.017, 4.869, 19.691], [-4.955, 2.153, 19.696], [4.795, 4.879, 19.669], [-2.844, 2.95, 19.698], [-1.896, 5.666, 19.68], [1.564, 2.944, 19.683], [-7.242, 2.952, 19.679], [2.51, 5.674, 19.68]]}, "structure_relaxed_in_r2scan": {"lattice_angstrom": [[6.291, 5.448, 0.0], [-7.864, 2.724, 0.0], [5.961, 1.897, 35.173]], "species": ["B", "B", "V", "V", "V", "B", "V", "B", "B", "V", "V", "B", "B", "B", "V", "B", "B", "V", "V", "V", "B", "V", "B", "V", "V", "V", "V", "B", "N", "N", "N", "B", "N", "N", "N", "V", "N", "Ga", "N", "Ga", "Ga", "Ga", "N", "Ga", "N", "N", "N", "N", "Ga", "N", "Ga", "Al", "Al", "Al", "Al", "Al", "Al", "Al", "N", "N", "N", "N", "N", "N", "N", "Ga", "Ga", "Ga", "Ga", "Ga", "Ga", "Ga", "N", "N", "N", "N", "N", "N", "N", "Al", "Al", "Al", "Al", "Al", "Al", "Al", "N", "N", "N", "N", "N", "N", "N", "Ga", "Ga", "Ga", "Ga", "Ga", "Ga", "Ga", "N", "N", "N", "N", "N", "N", "N", "Al", "Al", "Al", "Al", "Al", "Al", "Al", "N", "N", "N", "N", "N", "N", "N", "Ga", "Ga", "Ga", "Ga", "Ga", "Ga", "Ga", "N", "N", "N", "N", "N", "N", "N", "Al", "Al", "Al", "Al", "Al", "Al", "Al", "N", "N", "N", "N", "N", "N", "N", "B", "B", "B", "V", "V", "V", "V", "V", "N", "B", "V", "V", "B", "V", "V", "B", "V", "B", "B", "B", "B", "B", "B", "V", "V", "V", "V", "V", "B", "V", "V", "V", "V", "V", "B", "B", "B", "B", "B", "B", "B", "B", "B", "B", "V", "V", "V", "V", "V", "V", "V", "V", "V", "V", "B", "B", "B", "B", "B"], "cartesian_positions_angstrom": [[-0.897, 1.374, -14.022], [0.004, 4.104, -14.021], [-3.208, 2.168, -14.022], [1.202, 2.166, -13.982], [-2.272, 4.903, -13.993], [-4.372, 4.111, -13.98], [-1.305, 7.631, -13.994], [4.425, 4.079, -13.994], [0.979, 6.839, -13.997], [2.129, 4.871, -14.009], [-1.192, 2.963, -12.561], [0.003, 1.06, -12.49], [-3.4, 3.744, -12.527], [0.893, 3.8, -12.552], [-5.485, 3.004, -12.488], [1.926, 6.463, -12.526], [-2.487, 6.544, -12.48], [4.158, 5.698, -12.631], [-0.222, 5.74, -12.553], [3.288, 2.959, -12.433], [-1.05, 1.36, -11.037], [1.046, 2.305, -10.996], [-0.233, 4.162, -11.046], [-3.181, 2.047, -10.971], [-2.29, 4.946, -10.993], [-1.122, 7.684, -10.928], [1.91, 4.798, -10.957], [-5.305, 1.321, -11.054], [-1.667, 1.03, -9.761], [-6.063, 3.608, -9.959], [3.004, 3.156, -10.195], [-4.723, 4.356, -10.152], [1.703, 6.457, -9.858], [0.406, 3.815, -9.839], [-3.416, 3.754, -9.813], [4.332, 4.716, -10.496], [-1.954, 6.409, -9.756], [1.568, 6.39, -7.969], [3.142, 5.446, -7.31], [0.03, 3.678, -7.977], [-3.151, 3.645, -7.922], [-1.601, 6.358, -7.894], [-1.55, 2.787, -7.28], [-1.554, 0.962, -7.879], [0.002, 5.48, -7.281], [1.578, 2.716, -7.302], [-1.556, 8.194, -7.268], [-4.716, 2.73, -7.248], [-6.276, 3.612, -7.951], [-3.174, 5.457, -7.238], [3.142, 3.616, -7.944], [-4.716, 2.729, -5.372], [-3.154, 5.456, -5.362], [-1.564, 2.75, -5.384], [0.005, 5.461, -5.389], [0.009, 0.013, -5.377], [1.576, 2.727, -5.393], [3.142, 5.45, -5.396], [-6.287, 3.643, -4.8], [3.139, 3.642, -4.804], [-3.142, 3.639, -4.798], [-1.572, 6.365, -4.805], [-1.574, 0.921, -4.821], [0.01, 3.643, -4.81], [1.578, 6.36, -4.805], [-6.291, 3.632, -2.846], [3.145, 3.632, -2.846], [-3.145, 3.632, -2.846], [-1.573, 6.356, -2.846], [-1.573, 0.908, -2.846], [0.0, 3.632, -2.846], [1.573, 6.356, -2.846], [-4.718, 2.724, -2.178], [-3.145, 5.448, -2.178], [-1.573, 2.724, -2.178], [0.0, 5.448, -2.178], [0.0, 0.0, -2.178], [1.573, 2.724, -2.178], [3.145, 5.448, -2.178], [-4.718, 2.724, -0.286], [-3.145, 5.448, -0.286], [-1.573, 2.724, -0.286], [0.0, 5.448, -0.286], [0.0, 0.0, -0.286], [1.573, 2.724, -0.286], [3.145, 5.448, -0.286], [-6.291, 3.632, 0.286], [3.145, 3.632, 0.286], [-3.145, 3.632, 0.286], [-1.573, 6.356, 0.286], [-1.573, 0.908, 0.286], [0.0, 3.632, 0.286], [1.573, 6.356, 0.286], [-6.291, 3.632, 2.252], [3.145, 3.632, 2.252], [-3.145, 3.632, 2.252], [-1.573, 6.356, 2.252], [-1.573, 0.908, 2.252], [0.0, 3.632, 2.252], [1.573, 6.356, 2.252], [-4.718, 2.724, 2.919], [-3.145, 5.448, 2.919], [-1.573, 2.724, 2.919], [0.0, 5.448, 2.919], [0.0, 0.0, 2.919], [1.573, 2.724, 2.919], [3.145, 5.448, 2.919], [-4.72, 2.728, 4.805], [-3.148, 5.448, 4.812], [-1.579, 2.727, 4.803], [-0.007, 5.45, 4.81], [0.002, -0.002, 4.815], [1.575, 2.719, 4.812], [3.143, 5.443, 4.811], [-6.286, 3.628, 5.401], [3.146, 3.625, 5.398], [-3.152, 3.632, 5.4], [-1.58, 6.353, 5.398], [-1.575, 0.914, 5.367], [-0.004, 3.628, 5.374], [1.568, 6.363, 5.375], [-0.003, 3.626, 7.322], [-1.58, 0.92, 7.311], [1.569, 6.368, 7.322], [-3.165, 3.639, 7.361], [3.147, 3.609, 7.368], [-6.286, 3.628, 7.372], [-1.583, 6.351, 7.368], [3.14, 5.453, 7.945], [0.014, 5.435, 7.977], [-0.022, 0.016, 7.977], [-1.587, 2.736, 8.009], [1.55, 2.726, 8.017], [-4.711, 2.712, 8.081], [-3.139, 5.428, 8.075], [3.152, 5.427, 9.807], [0.021, 5.43, 9.851], [-0.048, 0.054, 9.864], [-1.582, 2.669, 9.875], [1.559, 2.742, 9.922], [-4.756, 2.682, 9.999], [-3.111, 5.516, 10.005], [-1.461, 6.424, 10.357], [3.142, 3.658, 10.362], [-6.326, 3.63, 10.428], [-1.644, 0.905, 10.445], [1.593, 6.275, 10.502], [-0.089, 3.643, 10.514], [-3.134, 3.601, 10.697], [1.548, 6.075, 12.058], [0.476, 3.316, 12.013], [-3.711, 3.293, 12.168], [-1.669, 4.162, 12.278], [-2.398, 1.28, 12.3], [2.772, 3.857, 12.3], [-0.878, 6.756, 12.272], [-6.135, 4.088, 12.321], [-2.728, 5.972, 12.575], [2.532, 5.661, 13.594], [-4.924, 2.178, 13.662], [0.445, 4.9, 13.649], [-2.792, 2.941, 13.66], [-0.521, 2.153, 13.694], [4.827, 4.878, 13.729], [-7.21, 2.914, 13.714], [-3.993, 4.903, 13.733], [1.588, 2.937, 13.789], [-1.857, 5.65, 13.816], [1.602, 6.002, 15.151], [-3.752, 3.27, 15.182], [0.631, 3.281, 15.197], [-0.3, 0.546, 15.194], [-2.593, 1.343, 15.193], [2.755, 4.072, 15.208], [-1.646, 4.048, 15.205], [-6.052, 4.051, 15.224], [-0.687, 6.782, 15.231], [-2.816, 6.001, 15.265], [-0.523, 2.156, 16.686], [0.425, 4.885, 16.676], [-3.993, 4.872, 16.699], [-4.932, 2.155, 16.678], [4.815, 4.885, 16.699], [-2.825, 2.945, 16.691], [-1.873, 5.664, 16.714], [1.584, 2.948, 16.701], [-7.227, 2.941, 16.702], [2.523, 5.681, 16.683], [-3.76, 3.267, 18.185], [-2.818, 5.996, 18.189], [0.642, 3.281, 18.186], [-0.303, 0.55, 18.188], [1.586, 6.003, 18.181], [-6.052, 4.063, 18.19], [2.759, 4.069, 18.179], [-1.646, 4.061, 18.185], [-2.592, 1.344, 18.184], [-0.703, 6.786, 18.192], [-0.532, 2.161, 19.674], [0.418, 4.886, 19.682], [-3.987, 4.872, 19.671], [-4.94, 2.157, 19.68], [4.809, 4.875, 19.67], [-2.818, 2.947, 19.686], [-1.865, 5.67, 19.677], [1.585, 2.944, 19.676], [-7.227, 2.939, 19.676], [2.528, 5.677, 19.676]]}}, {"contact_face": "(021)", "contact_strains_percent": [6.4, -6.5], "area_angstrom2": 60.0, "formula": "Al27B40Ga28N63V49", "electron_barrier_eV": 1.58, "hole_barrier_eV": 2.61, "interface_energy_J_per_m2": 1.84, "rough_electron_barrier_at_the_opposite_face_eV": 1.18, "k_mesh": [6, 2, 1], "largest_force_eV_per_angstrom": 0.066, "relaxation_settled": true, "thickest_mixed_layer_angstrom": 0.3, "contact_atoms": 89, "contact_atoms_over_3.6_angstrom_from_the_semiconductors": 51, "structure_from_the_learned_potential": {"lattice_angstrom": [[4.718, 2.724, 0.0], [-7.864, 8.172, 0.0], [-0.706, -2.497, 35.137]], "species": ["V", "V", "V", "V", "V", "V", "V", "V", "B", "B", "B", "B", "B", "B", "B", "B", "V", "V", "V", "V", "V", "V", "V", "V", "N", "N", "N", "N", "N", "N", "N", "Ga", "Ga", "Ga", "Ga", "N", "Ga", "Ga", "Ga", "N", "N", "N", "N", "N", "N", "Al", "Al", "Al", "Al", "Al", "Al", "Al", "N", "N", "N", "N", "N", "N", "N", "Ga", "Ga", "Ga", "Ga", "Ga", "Ga", "Ga", "N", "N", "N", "N", "N", "N", "N", "Al", "Al", "Al", "Al", "Al", "Al", "Al", "N", "N", "N", "N", "N", "N", "N", "Ga", "Ga", "Ga", "Ga", "Ga", "Ga", "Ga", "N", "N", "N", "N", "N", "N", "N", "Al", "Al", "Al", "Al", "Al", "Al", "Al", "N", "N", "N", "N", "N", "N", "N", "Ga", "Ga", "Ga", "Ga", "Ga", "Ga", "Ga", "N", "N", "N", "N", "N", "N", "N", "Al", "Al", "Al", "Al", "Al", "Al", "V", "N", "N", "N", "N", "N", "N", "N", "V", "V", "V", "V", "V", "V", "V", "V", "B", "B", "B", "B", "B", "B", "B", "B", "V", "V", "V", "V", "V", "V", "V", "V", "B", "B", "B", "B", "B", "B", "B", "B", "V", "V", "V", "V", "V", "V", "V", "V", "B", "B", "B", "B", "B", "B", "B", "B", "V", "V", "V", "V", "V", "V", "V", "V", "B", "B", "B", "B", "B", "B", "B", "B"], "cartesian_positions_angstrom": [[-3.468, 10.274, -13.356], [2.444, 4.147, -13.346], [-1.481, 8.23, -13.367], [0.484, 6.202, -13.36], [-5.559, 8.192, -13.056], [-3.575, 6.155, -13.068], [0.338, 2.061, -13.04], [-1.613, 4.117, -13.052], [-3.481, 8.258, -12.368], [0.483, 4.191, -12.365], [2.426, 2.137, -12.35], [-1.47, 6.253, -12.37], [-2.242, 9.473, -11.817], [1.71, 5.444, -11.786], [3.637, 3.352, -11.758], [-0.232, 7.486, -11.736], [-4.958, 6.807, -10.942], [-2.927, 4.751, -10.953], [-6.937, 8.773, -10.928], [-1.015, 2.674, -10.931], [-0.219, 5.442, -10.723], [-2.244, 7.502, -10.723], [1.701, 3.411, -10.658], [-4.196, 9.523, -10.663], [-2.134, 9.554, -10.278], [1.755, 5.644, -10.192], [3.703, 3.488, -10.162], [-1.846, 5.835, -9.77], [1.93, 1.54, -9.707], [-0.01, 3.662, -9.738], [-3.913, 7.65, -9.594], [-4.682, 6.469, -7.967], [-1.595, 6.306, -7.921], [1.6, 0.964, -7.888], [0.016, 3.629, -7.858], [-1.547, 8.176, -7.396], [-3.191, 8.983, -7.987], [3.187, 3.591, -7.956], [-3.134, 3.592, -7.922], [0.008, 5.461, -7.284], [-7.838, 8.127, -7.365], [-1.572, 2.686, -7.317], [1.601, 2.772, -7.22], [-3.19, 5.419, -7.297], [-4.756, 8.208, -7.167], [-4.725, 8.178, -5.316], [-3.16, 5.441, -5.375], [-1.567, 8.176, -5.416], [-1.572, 2.71, -5.376], [0.0, 5.455, -5.368], [0.01, -0.016, -5.4], [1.584, 2.735, -5.337], [-6.308, 9.085, -4.807], [-4.725, 6.345, -4.818], [-3.13, 9.077, -4.826], [-3.14, 3.626, -4.826], [-1.582, 6.36, -4.849], [3.166, 3.627, -4.821], [-0.009, 3.636, -4.827], [-6.291, 9.08, -2.846], [-4.718, 6.356, -2.846], [-3.145, 9.08, -2.846], [-3.145, 3.632, -2.846], [-1.573, 6.356, -2.846], [3.145, 3.632, -2.846], [0.0, 3.632, -2.846], [-4.718, 8.172, -2.178], [-3.145, 5.448, -2.178], [-1.573, 8.172, -2.178], [-1.573, 2.724, -2.178], [0.0, 5.448, -2.178], [0.0, 0.0, -2.178], [1.573, 2.724, -2.178], [-4.718, 8.172, -0.286], [-3.145, 5.448, -0.286], [-1.573, 8.172, -0.286], [-1.573, 2.724, -0.286], [0.0, 5.448, -0.286], [0.0, 0.0, -0.286], [1.573, 2.724, -0.286], [-6.291, 9.08, 0.286], [-4.718, 6.356, 0.286], [-3.145, 9.08, 0.286], [-3.145, 3.632, 0.286], [-1.573, 6.356, 0.286], [3.145, 3.632, 0.286], [0.0, 3.632, 0.286], [-6.291, 9.08, 2.252], [-4.718, 6.356, 2.252], [-3.145, 9.08, 2.252], [-3.145, 3.632, 2.252], [-1.573, 6.356, 2.252], [3.145, 3.632, 2.252], [0.0, 3.632, 2.252], [-4.718, 8.172, 2.919], [-3.145, 5.448, 2.919], [-1.573, 8.172, 2.919], [-1.573, 2.724, 2.919], [0.0, 5.448, 2.919], [0.0, 0.0, 2.919], [1.573, 2.724, 2.919], [-4.716, 8.164, 4.798], [-3.144, 5.45, 4.806], [-1.567, 8.168, 4.807], [-1.576, 2.731, 4.806], [0.002, 5.457, 4.81], [-0.0, -0.003, 4.795], [1.574, 2.725, 4.79], [-6.288, 9.078, 5.377], [-4.716, 6.353, 5.418], [-3.145, 9.072, 5.388], [-3.147, 3.644, 5.412], [-1.579, 6.357, 5.415], [3.145, 3.629, 5.378], [0.006, 3.636, 5.378], [1.573, 0.908, 7.308], [-3.143, 9.065, 7.322], [3.142, 3.626, 7.316], [0.012, 3.642, 7.315], [-4.702, 6.347, 7.375], [-1.595, 6.35, 7.374], [-3.149, 3.668, 7.376], [-1.559, 2.722, 7.968], [-3.135, 10.88, 7.981], [-0.007, 5.453, 8.009], [1.574, 2.711, 8.017], [-4.729, 8.178, 8.036], [-1.569, 8.181, 8.045], [-3.15, 5.47, 8.156], [-3.161, 10.861, 9.822], [-1.514, 2.711, 9.817], [-0.007, 5.454, 9.873], [-4.786, 8.251, 9.884], [-1.646, 8.182, 9.894], [1.561, 2.74, 9.886], [-3.19, 5.48, 10.246], [3.181, 3.608, 10.383], [-3.11, 3.545, 10.385], [0.013, 3.661, 10.427], [-3.186, 9.048, 10.522], [1.502, 0.911, 10.566], [-1.467, 6.438, 10.569], [-4.918, 6.522, 10.715], [-6.706, 7.2, 12.141], [-2.79, 3.282, 12.248], [3.719, 3.778, 12.244], [-4.831, 5.131, 12.241], [-0.197, 3.713, 12.394], [-3.994, 7.815, 12.384], [-2.01, 5.892, 12.461], [1.767, 1.666, 12.54], [-4.014, 9.96, 13.226], [1.835, 3.854, 13.254], [-0.019, 5.843, 13.28], [-2.034, 7.942, 13.278], [0.38, 0.295, 13.796], [-5.513, 6.454, 13.824], [-1.6, 2.369, 13.856], [-3.555, 4.423, 13.874], [-5.391, 8.56, 14.56], [-3.426, 6.536, 14.585], [0.491, 2.413, 14.593], [-1.464, 4.473, 14.621], [3.121, 3.076, 14.86], [-2.778, 9.206, 14.852], [-0.81, 7.155, 14.875], [1.154, 5.106, 14.895], [-3.453, 4.51, 15.64], [-1.491, 2.454, 15.638], [0.48, 0.406, 15.615], [-5.419, 6.548, 15.619], [-2.21, 5.745, 16.242], [-0.24, 3.69, 16.246], [1.725, 1.645, 16.229], [-4.176, 7.785, 16.231], [-0.137, 5.802, 17.016], [1.831, 3.757, 17.014], [-4.067, 9.888, 17.004], [-2.105, 7.851, 17.008], [-4.206, 5.763, 17.258], [-2.232, 3.72, 17.264], [-0.268, 1.666, 17.258], [-6.169, 7.8, 17.256], [-2.132, 5.83, 18.024], [-0.161, 3.778, 18.026], [1.804, 1.736, 18.02], [-4.098, 7.871, 18.021], [-0.88, 7.073, 18.636], [1.093, 5.025, 18.638], [3.056, 2.979, 18.639], [-2.848, 9.112, 18.638], [-3.524, 4.411, 19.398], [-1.553, 2.366, 19.4], [0.409, 0.324, 19.402], [-5.494, 6.455, 19.4], [-2.871, 7.094, 19.647], [-0.899, 5.051, 19.642], [1.068, 3.005, 19.65], [-4.837, 9.134, 19.652], [-0.801, 7.154, 20.422], [1.17, 5.113, 20.421], [3.134, 3.066, 20.428], [-2.773, 9.197, 20.427], [-4.278, 5.665, 21.018], [-2.3, 3.626, 21.018], [-0.336, 1.581, 21.026], [-6.249, 7.708, 21.032]]}, "structure_relaxed_in_r2scan": {"lattice_angstrom": [[4.718, 2.724, 0.0], [-7.864, 8.172, 0.0], [-0.728, -2.465, 35.134]], "species": ["V", "V", "V", "V", "V", "V", "V", "V", "B", "B", "B", "B", "B", "B", "B", "B", "V", "V", "V", "V", "V", "V", "V", "V", "N", "N", "N", "N", "N", "N", "N", "Ga", "Ga", "Ga", "Ga", "N", "Ga", "Ga", "Ga", "N", "N", "N", "N", "N", "N", "Al", "Al", "Al", "Al", "Al", "Al", "Al", "N", "N", "N", "N", "N", "N", "N", "Ga", "Ga", "Ga", "Ga", "Ga", "Ga", "Ga", "N", "N", "N", "N", "N", "N", "N", "Al", "Al", "Al", "Al", "Al", "Al", "Al", "N", "N", "N", "N", "N", "N", "N", "Ga", "Ga", "Ga", "Ga", "Ga", "Ga", "Ga", "N", "N", "N", "N", "N", "N", "N", "Al", "Al", "Al", "Al", "Al", "Al", "Al", "N", "N", "N", "N", "N", "N", "N", "Ga", "Ga", "Ga", "Ga", "Ga", "Ga", "Ga", "N", "N", "N", "N", "N", "N", "N", "Al", "Al", "Al", "Al", "Al", "Al", "V", "N", "N", "N", "N", "N", "N", "N", "V", "V", "V", "V", "V", "V", "V", "V", "B", "B", "B", "B", "B", "B", "B", "B", "V", "V", "V", "V", "V", "V", "V", "V", "B", "B", "B", "B", "B", "B", "B", "B", "V", "V", "V", "V", "V", "V", "V", "V", "B", "B", "B", "B", "B", "B", "B", "B", "V", "V", "V", "V", "V", "V", "V", "V", "B", "B", "B", "B", "B", "B", "B", "B"], "cartesian_positions_angstrom": [[-3.446, 10.242, -13.365], [2.462, 4.112, -13.359], [-1.459, 8.205, -13.383], [0.501, 6.168, -13.372], [-5.523, 8.172, -13.061], [-3.549, 6.135, -13.076], [0.366, 2.038, -13.051], [-1.591, 4.098, -13.058], [-3.45, 8.236, -12.373], [0.496, 4.156, -12.365], [2.45, 2.108, -12.351], [-1.448, 6.233, -12.375], [-2.191, 9.464, -11.825], [1.746, 5.417, -11.804], [3.684, 3.34, -11.769], [-0.211, 7.464, -11.774], [-4.881, 6.813, -10.951], [-2.902, 4.76, -10.991], [-6.869, 8.779, -10.955], [-0.971, 2.693, -10.961], [-0.212, 5.429, -10.751], [-2.197, 7.466, -10.743], [1.716, 3.382, -10.672], [-4.158, 9.494, -10.675], [-2.068, 9.515, -10.292], [1.78, 5.637, -10.203], [3.758, 3.492, -10.182], [-1.825, 5.815, -9.765], [1.984, 1.563, -9.706], [0.024, 3.667, -9.733], [-3.854, 7.69, -9.6], [-4.677, 6.456, -8.002], [-1.595, 6.305, -7.923], [1.61, 0.966, -7.903], [0.022, 3.631, -7.862], [-1.551, 8.172, -7.38], [-3.193, 8.982, -8.017], [3.182, 3.592, -7.999], [-3.139, 3.598, -7.955], [0.008, 5.463, -7.266], [-7.836, 8.138, -7.36], [-1.574, 2.691, -7.31], [1.603, 2.77, -7.208], [-3.187, 5.418, -7.281], [-4.759, 8.193, -7.167], [-4.727, 8.177, -5.329], [-3.163, 5.442, -5.381], [-1.57, 8.18, -5.432], [-1.576, 2.711, -5.388], [-0.001, 5.458, -5.373], [0.006, -0.012, -5.418], [1.583, 2.735, -5.344], [-6.308, 9.086, -4.793], [-4.726, 6.348, -4.802], [-3.134, 9.081, -4.816], [-3.141, 3.626, -4.809], [-1.583, 6.364, -4.83], [3.165, 3.629, -4.807], [-0.01, 3.637, -4.81], [-6.291, 9.08, -2.846], [-4.718, 6.356, -2.846], [-3.145, 9.08, -2.846], [-3.145, 3.632, -2.846], [-1.573, 6.356, -2.846], [3.145, 3.632, -2.846], [0.0, 3.632, -2.846], [-4.718, 8.172, -2.178], [-3.145, 5.448, -2.178], [-1.573, 8.172, -2.178], [-1.573, 2.724, -2.178], [0.0, 5.448, -2.178], [0.0, 0.0, -2.178], [1.573, 2.724, -2.178], [-4.718, 8.172, -0.286], [-3.145, 5.448, -0.286], [-1.573, 8.172, -0.286], [-1.573, 2.724, -0.286], [0.0, 5.448, -0.286], [0.0, 0.0, -0.286], [1.573, 2.724, -0.286], [-6.291, 9.08, 0.286], [-4.718, 6.356, 0.286], [-3.145, 9.08, 0.286], [-3.145, 3.632, 0.286], [-1.573, 6.356, 0.286], [3.145, 3.632, 0.286], [0.0, 3.632, 0.286], [-6.291, 9.08, 2.252], [-4.718, 6.356, 2.252], [-3.145, 9.08, 2.252], [-3.145, 3.632, 2.252], [-1.573, 6.356, 2.252], [3.145, 3.632, 2.252], [0.0, 3.632, 2.252], [-4.718, 8.172, 2.919], [-3.145, 5.448, 2.919], [-1.573, 8.172, 2.919], [-1.573, 2.724, 2.919], [0.0, 5.448, 2.919], [0.0, 0.0, 2.919], [1.573, 2.724, 2.919], [-4.718, 8.161, 4.809], [-3.144, 5.449, 4.821], [-1.568, 8.165, 4.819], [-1.578, 2.729, 4.818], [0.002, 5.456, 4.822], [-0.002, -0.006, 4.808], [1.572, 2.723, 4.802], [-6.289, 9.077, 5.372], [-4.719, 6.355, 5.403], [-3.148, 9.07, 5.382], [-3.145, 3.64, 5.401], [-1.576, 6.357, 5.4], [3.145, 3.626, 5.371], [0.006, 3.632, 5.371], [1.573, 0.905, 7.319], [-3.144, 9.055, 7.332], [3.138, 3.621, 7.324], [0.01, 3.637, 7.323], [-4.694, 6.338, 7.383], [-1.6, 6.341, 7.383], [-3.147, 3.673, 7.392], [-1.556, 2.711, 7.954], [-3.137, 10.875, 7.959], [-0.004, 5.444, 7.99], [1.571, 2.708, 8.005], [-4.732, 8.175, 8.029], [-1.569, 8.178, 8.024], [-3.151, 5.468, 8.106], [-3.161, 10.858, 9.82], [-1.507, 2.695, 9.827], [-0.009, 5.451, 9.872], [-4.79, 8.256, 9.899], [-1.646, 8.176, 9.893], [1.558, 2.74, 9.904], [-3.186, 5.434, 10.38], [3.179, 3.596, 10.373], [-3.095, 3.513, 10.368], [0.002, 3.655, 10.436], [-3.183, 9.058, 10.509], [1.485, 0.913, 10.557], [-1.446, 6.45, 10.561], [-4.936, 6.522, 10.728], [-6.725, 7.199, 12.164], [-2.791, 3.306, 12.26], [3.698, 3.751, 12.247], [-4.828, 5.187, 12.289], [-0.22, 3.746, 12.393], [-4.013, 7.789, 12.416], [-2.004, 5.883, 12.46], [1.759, 1.688, 12.594], [-4.018, 9.971, 13.248], [1.836, 3.872, 13.275], [-0.018, 5.871, 13.28], [-2.045, 7.932, 13.296], [0.362, 0.301, 13.809], [-5.522, 6.461, 13.846], [-1.608, 2.361, 13.852], [-3.554, 4.433, 13.877], [-5.397, 8.575, 14.543], [-3.433, 6.543, 14.585], [0.485, 2.417, 14.577], [-1.469, 4.473, 14.616], [3.115, 3.082, 14.879], [-2.777, 9.216, 14.86], [-0.812, 7.171, 14.883], [1.153, 5.127, 14.9], [-3.451, 4.52, 15.642], [-1.488, 2.463, 15.633], [0.481, 0.417, 15.618], [-5.419, 6.562, 15.629], [-2.218, 5.745, 16.234], [-0.245, 3.692, 16.237], [1.718, 1.648, 16.221], [-4.18, 7.793, 16.226], [-0.143, 5.805, 17.002], [1.828, 3.763, 16.999], [-4.068, 9.894, 16.991], [-2.106, 7.856, 16.996], [-4.205, 5.772, 17.262], [-2.233, 3.726, 17.262], [-0.272, 1.676, 17.26], [-6.172, 7.81, 17.26], [-2.131, 5.838, 18.018], [-0.16, 3.787, 18.018], [1.804, 1.745, 18.014], [-4.097, 7.881, 18.017], [-0.884, 7.075, 18.623], [1.087, 5.024, 18.626], [3.05, 2.981, 18.627], [-2.852, 9.116, 18.626], [-3.528, 4.413, 19.38], [-1.559, 2.367, 19.388], [0.403, 0.324, 19.391], [-5.498, 6.457, 19.389], [-2.87, 7.1, 19.646], [-0.899, 5.058, 19.64], [1.062, 3.012, 19.65], [-4.839, 9.139, 19.652], [-0.798, 7.163, 20.41], [1.172, 5.121, 20.412], [3.133, 3.073, 20.418], [-2.769, 9.204, 20.418], [-4.272, 5.671, 21.005], [-2.301, 3.634, 21.002], [-0.338, 1.583, 21.012], [-6.244, 7.712, 21.018]]}}, {"contact_face": "(021)", "contact_strains_percent": [6.4, -6.5], "area_angstrom2": 60.0, "formula": "Al28B40Ga28N62V48", "electron_barrier_eV": 1.03, "hole_barrier_eV": 3.16, "interface_energy_J_per_m2": 2.09, "rough_electron_barrier_at_the_opposite_face_eV": 1.21, "k_mesh": [6, 2, 1], "largest_force_eV_per_angstrom": 0.097, "relaxation_settled": true, "thickest_mixed_layer_angstrom": 0.0, "contact_atoms": 88, "contact_atoms_over_3.6_angstrom_from_the_semiconductors": 52, "structure_from_the_learned_potential": {"lattice_angstrom": [[4.718, 2.724, 0.0], [-7.864, 8.172, 0.0], [-3.246, 1.274, 35.105]], "species": ["V", "V", "V", "V", "V", "V", "V", "V", "B", "B", "B", "B", "B", "B", "B", "B", "V", "V", "V", "V", "V", "V", "V", "V", "N", "N", "N", "N", "N", "N", "Ga", "Ga", "Ga", "N", "N", "Ga", "Ga", "Ga", "N", "Ga", "N", "N", "N", "N", "Al", "Al", "Al", "Al", "Al", "Al", "Al", "N", "N", "N", "N", "N", "N", "N", "Ga", "Ga", "Ga", "Ga", "Ga", "Ga", "Ga", "N", "N", "N", "N", "N", "N", "N", "Al", "Al", "Al", "Al", "Al", "Al", "Al", "N", "N", "N", "N", "N", "N", "N", "Ga", "Ga", "Ga", "Ga", "Ga", "Ga", "Ga", "N", "N", "N", "N", "N", "N", "N", "Al", "Al", "Al", "Al", "Al", "Al", "Al", "N", "N", "N", "N", "N", "N", "N", "Ga", "Ga", "Ga", "Ga", "Ga", "Ga", "Ga", "N", "N", "N", "N", "N", "N", "N", "Al", "Al", "Al", "Al", "Al", "Al", "Al", "N", "N", "N", "N", "N", "N", "N", "V", "V", "V", "V", "V", "V", "V", "V", "B", "B", "B", "B", "B", "B", "B", "B", "V", "V", "V", "V", "V", "V", "V", "V", "B", "B", "B", "B", "B", "B", "B", "B", "V", "V", "V", "V", "V", "V", "V", "V", "B", "B", "B", "B", "B", "B", "B", "B", "V", "V", "V", "V", "V", "V", "V", "V", "B", "B", "B", "B", "B", "B", "B", "B"], "cartesian_positions_angstrom": [[1.112, 2.843, -13.29], [-0.833, 4.912, -13.276], [-4.784, 8.961, -13.287], [-2.802, 6.943, -13.278], [-3.429, 4.274, -12.996], [-7.409, 8.333, -12.992], [-1.487, 2.214, -12.982], [-5.424, 6.311, -12.987], [3.072, 2.792, -12.322], [-2.822, 8.936, -12.303], [1.162, 4.86, -12.271], [-0.783, 6.955, -12.263], [-0.099, 3.642, -11.713], [1.822, 1.515, -11.706], [-2.053, 5.731, -11.682], [-4.03, 7.699, -11.662], [-4.033, 5.591, -10.789], [-6.041, 7.648, -10.82], [-0.188, 1.611, -10.866], [-2.104, 3.72, -10.81], [-0.081, 5.62, -10.7], [-2.084, 7.746, -10.649], [1.852, 3.48, -10.676], [-4.087, 9.754, -10.666], [1.762, 1.335, -10.098], [-0.147, 3.574, -10.09], [-2.002, 5.848, -10.092], [1.085, 6.606, -9.695], [-2.535, 9.332, -9.666], [3.468, 3.396, -9.681], [-3.21, 3.666, -7.847], [-3.064, 9.111, -7.83], [3.189, 3.617, -7.827], [-4.693, 8.182, -7.359], [-1.603, 2.738, -7.305], [1.609, 0.939, -7.959], [-0.035, 3.613, -7.965], [-4.715, 6.354, -8.189], [1.55, 2.74, -7.313], [-1.625, 6.313, -7.849], [-1.507, 8.133, -7.287], [-3.194, 5.478, -7.244], [-0.047, 5.401, -7.289], [-3.069, 10.932, -7.221], [-4.709, 8.166, -5.409], [-3.168, 5.464, -5.358], [-1.546, 8.164, -5.375], [-1.582, 2.73, -5.375], [-0.018, 5.429, -5.363], [0.03, 0.009, -5.34], [1.566, 2.721, -5.376], [-6.265, 9.087, -4.816], [-4.724, 6.37, -4.808], [-3.135, 9.072, -4.838], [-3.163, 3.628, -4.834], [-1.576, 6.349, -4.815], [3.144, 3.633, -4.834], [-0.007, 3.619, -4.82], [-6.291, 9.08, -2.846], [-4.718, 6.356, -2.846], [-3.145, 9.08, -2.846], [-3.145, 3.632, -2.846], [-1.573, 6.356, -2.846], [3.145, 3.632, -2.846], [0.0, 3.632, -2.846], [-4.718, 8.172, -2.178], [-3.145, 5.448, -2.178], [-1.573, 8.172, -2.178], [-1.573, 2.724, -2.178], [0.0, 5.448, -2.178], [0.0, 0.0, -2.178], [1.573, 2.724, -2.178], [-4.718, 8.172, -0.286], [-3.145, 5.448, -0.286], [-1.573, 8.172, -0.286], [-1.573, 2.724, -0.286], [0.0, 5.448, -0.286], [0.0, 0.0, -0.286], [1.573, 2.724, -0.286], [-6.291, 9.08, 0.286], [-4.718, 6.356, 0.286], [-3.145, 9.08, 0.286], [-3.145, 3.632, 0.286], [-1.573, 6.356, 0.286], [3.145, 3.632, 0.286], [0.0, 3.632, 0.286], [-6.291, 9.08, 2.252], [-4.718, 6.356, 2.252], [-3.145, 9.08, 2.252], [-3.145, 3.632, 2.252], [-1.573, 6.356, 2.252], [3.145, 3.632, 2.252], [0.0, 3.632, 2.252], [-4.718, 8.172, 2.919], [-3.145, 5.448, 2.919], [-1.573, 8.172, 2.919], [-1.573, 2.724, 2.919], [0.0, 5.448, 2.919], [0.0, 0.0, 2.919], [1.573, 2.724, 2.919], [-4.715, 8.174, 4.802], [-3.143, 5.45, 4.798], [-1.573, 8.176, 4.807], [-1.572, 2.72, 4.796], [-0.0, 5.449, 4.799], [0.0, -0.001, 4.801], [1.576, 2.723, 4.799], [-6.292, 9.08, 5.399], [-4.714, 6.361, 5.396], [-3.15, 9.086, 5.407], [-3.142, 3.63, 5.387], [-1.573, 6.356, 5.392], [3.146, 3.629, 5.404], [-0.0, 3.627, 5.388], [-0.006, 3.622, 7.321], [-3.137, 3.628, 7.324], [1.569, 0.908, 7.338], [3.155, 3.63, 7.349], [-1.58, 6.358, 7.336], [-4.711, 6.362, 7.341], [-3.153, 9.096, 7.359], [-1.572, 8.183, 7.999], [0.008, 5.435, 7.996], [1.568, 2.727, 8.038], [-3.146, 5.43, 8.033], [-1.569, 2.719, 8.039], [-4.736, 8.184, 8.056], [0.012, 0.02, 8.072], [-0.022, 5.468, 9.835], [-1.554, 8.209, 9.859], [1.53, 2.775, 9.879], [-1.605, 2.697, 9.903], [-3.143, 5.416, 9.908], [-4.728, 8.171, 9.921], [-0.004, 0.021, 9.95], [-1.558, 6.391, 10.373], [-3.14, 9.087, 10.427], [-4.698, 6.342, 10.476], [3.15, 3.618, 10.548], [-0.055, 3.637, 10.575], [-3.154, 3.549, 10.56], [1.544, 1.007, 10.695], [-1.63, 6.608, 12.278], [-3.377, 8.815, 12.314], [0.532, 4.733, 12.304], [2.56, 2.65, 12.303], [-0.227, 2.005, 12.313], [-4.236, 6.186, 12.449], [-2.335, 4.009, 12.453], [-6.046, 8.195, 12.562], [0.398, 6.742, 13.286], [4.458, 2.63, 13.296], [2.487, 4.69, 13.281], [-1.491, 8.721, 13.317], [1.222, 3.422, 13.824], [-0.778, 5.442, 13.868], [-4.67, 9.547, 13.909], [-2.739, 7.495, 13.927], [-0.873, 3.334, 14.592], [1.093, 1.312, 14.607], [-2.863, 5.374, 14.632], [-4.813, 7.436, 14.661], [3.196, 3.399, 14.889], [1.211, 5.431, 14.89], [-2.706, 9.519, 14.93], [-0.756, 7.47, 14.929], [1.113, 3.328, 15.64], [-0.867, 5.349, 15.655], [-2.828, 7.4, 15.689], [-4.786, 9.461, 15.679], [-0.136, 2.088, 16.261], [-2.103, 4.118, 16.265], [-4.072, 6.165, 16.29], [-6.038, 8.222, 16.284], [2.509, 4.742, 17.038], [0.542, 6.782, 17.048], [-1.422, 8.829, 17.06], [4.476, 2.705, 17.05], [1.854, 2.072, 17.293], [-0.109, 4.104, 17.283], [-2.076, 6.14, 17.3], [-4.043, 8.194, 17.309], [-0.218, 2.0, 18.052], [-2.183, 4.035, 18.055], [-4.147, 6.081, 18.07], [-6.115, 8.132, 18.065], [3.246, 3.479, 18.67], [1.281, 5.517, 18.671], [-0.68, 7.563, 18.68], [-2.647, 9.61, 18.679], [1.173, 3.409, 19.434], [-0.791, 5.452, 19.436], [-2.75, 7.5, 19.446], [-4.719, 9.543, 19.441], [0.52, 0.733, 19.684], [-1.449, 2.769, 19.68], [-3.408, 4.815, 19.687], [-5.372, 6.864, 19.692], [3.166, 3.391, 20.459], [1.199, 5.431, 20.457], [-0.755, 7.478, 20.463], [-2.724, 9.528, 20.464], [1.922, 2.153, 21.059], [-0.056, 4.188, 21.052], [-2.002, 6.241, 21.071], [-3.961, 8.298, 21.071]]}, "structure_relaxed_in_r2scan": {"lattice_angstrom": [[4.718, 2.724, 0.0], [-7.864, 8.172, 0.0], [-3.272, 1.277, 35.077]], "species": ["V", "V", "V", "V", "V", "V", "V", "V", "B", "B", "B", "B", "B", "B", "B", "B", "V", "V", "V", "V", "V", "V", "V", "V", "N", "N", "N", "N", "N", "N", "Ga", "Ga", "Ga", "N", "N", "Ga", "Ga", "Ga", "N", "Ga", "N", "N", "N", "N", "Al", "Al", "Al", "Al", "Al", "Al", "Al", "N", "N", "N", "N", "N", "N", "N", "Ga", "Ga", "Ga", "Ga", "Ga", "Ga", "Ga", "N", "N", "N", "N", "N", "N", "N", "Al", "Al", "Al", "Al", "Al", "Al", "Al", "N", "N", "N", "N", "N", "N", "N", "Ga", "Ga", "Ga", "Ga", "Ga", "Ga", "Ga", "N", "N", "N", "N", "N", "N", "N", "Al", "Al", "Al", "Al", "Al", "Al", "Al", "N", "N", "N", "N", "N", "N", "N", "Ga", "Ga", "Ga", "Ga", "Ga", "Ga", "Ga", "N", "N", "N", "N", "N", "N", "N", "Al", "Al", "Al", "Al", "Al", "Al", "Al", "N", "N", "N", "N", "N", "N", "N", "V", "V", "V", "V", "V", "V", "V", "V", "B", "B", "B", "B", "B", "B", "B", "B", "V", "V", "V", "V", "V", "V", "V", "V", "B", "B", "B", "B", "B", "B", "B", "B", "V", "V", "V", "V", "V", "V", "V", "V", "B", "B", "B", "B", "B", "B", "B", "B", "V", "V", "V", "V", "V", "V", "V", "V", "B", "B", "B", "B", "B", "B", "B", "B"], "cartesian_positions_angstrom": [[1.114, 2.872, -13.314], [-0.849, 4.927, -13.258], [-4.778, 8.99, -13.289], [-2.805, 6.963, -13.267], [-3.444, 4.28, -12.972], [-7.413, 8.354, -12.987], [-1.496, 2.228, -12.988], [-5.424, 6.328, -12.983], [3.072, 2.82, -12.316], [-2.826, 8.966, -12.305], [1.157, 4.869, -12.256], [-0.793, 6.972, -12.247], [-0.118, 3.645, -11.715], [1.821, 1.556, -11.726], [-2.056, 5.733, -11.641], [-4.03, 7.72, -11.671], [-4.053, 5.632, -10.766], [-6.042, 7.647, -10.854], [-0.181, 1.587, -10.901], [-2.172, 3.662, -10.824], [-0.084, 5.633, -10.689], [-2.104, 7.797, -10.659], [1.852, 3.501, -10.689], [-4.085, 9.759, -10.68], [1.785, 1.326, -10.079], [-0.158, 3.583, -10.09], [-2.005, 5.954, -10.037], [1.039, 6.694, -9.683], [-2.531, 9.386, -9.662], [3.457, 3.418, -9.672], [-3.215, 3.672, -7.849], [-3.061, 9.112, -7.834], [3.184, 3.612, -7.828], [-4.692, 8.185, -7.355], [-1.605, 2.74, -7.3], [1.611, 0.934, -8.003], [-0.033, 3.608, -7.979], [-4.705, 6.334, -8.203], [1.545, 2.734, -7.3], [-1.632, 6.306, -7.907], [-1.511, 8.12, -7.284], [-3.182, 5.471, -7.222], [-0.049, 5.397, -7.288], [-3.066, 10.936, -7.21], [-4.711, 8.164, -5.428], [-3.165, 5.464, -5.363], [-1.545, 8.159, -5.392], [-1.583, 2.732, -5.384], [-0.021, 5.429, -5.377], [0.031, 0.007, -5.345], [1.563, 2.717, -5.386], [-6.265, 9.087, -4.801], [-4.725, 6.369, -4.798], [-3.134, 9.071, -4.824], [-3.163, 3.627, -4.817], [-1.573, 6.348, -4.798], [3.143, 3.634, -4.821], [-0.007, 3.62, -4.808], [-6.291, 9.08, -2.846], [-4.718, 6.356, -2.846], [-3.145, 9.08, -2.846], [-3.145, 3.632, -2.846], [-1.573, 6.356, -2.846], [3.145, 3.632, -2.846], [0.0, 3.632, -2.846], [-4.718, 8.172, -2.178], [-3.145, 5.448, -2.178], [-1.573, 8.172, -2.178], [-1.573, 2.724, -2.178], [0.0, 5.448, -2.178], [0.0, 0.0, -2.178], [1.573, 2.724, -2.178], [-4.718, 8.172, -0.286], [-3.145, 5.448, -0.286], [-1.573, 8.172, -0.286], [-1.573, 2.724, -0.286], [0.0, 5.448, -0.286], [0.0, 0.0, -0.286], [1.573, 2.724, -0.286], [-6.291, 9.08, 0.286], [-4.718, 6.356, 0.286], [-3.145, 9.08, 0.286], [-3.145, 3.632, 0.286], [-1.573, 6.356, 0.286], [3.145, 3.632, 0.286], [0.0, 3.632, 0.286], [-6.291, 9.08, 2.252], [-4.718, 6.356, 2.252], [-3.145, 9.08, 2.252], [-3.145, 3.632, 2.252], [-1.573, 6.356, 2.252], [3.145, 3.632, 2.252], [0.0, 3.632, 2.252], [-4.718, 8.172, 2.919], [-3.145, 5.448, 2.919], [-1.573, 8.172, 2.919], [-1.573, 2.724, 2.919], [0.0, 5.448, 2.919], [0.0, 0.0, 2.919], [1.573, 2.724, 2.919], [-4.71, 8.168, 4.813], [-3.139, 5.447, 4.808], [-1.568, 8.173, 4.819], [-1.566, 2.716, 4.804], [0.005, 5.445, 4.808], [0.006, -0.007, 4.812], [1.581, 2.717, 4.808], [-6.285, 9.075, 5.393], [-4.707, 6.356, 5.394], [-3.144, 9.08, 5.404], [-3.134, 3.626, 5.376], [-1.567, 6.352, 5.383], [3.153, 3.624, 5.394], [0.008, 3.622, 5.376], [0.01, 3.613, 7.323], [-3.119, 3.624, 7.327], [1.586, 0.893, 7.35], [3.17, 3.62, 7.352], [-1.571, 6.351, 7.342], [-4.694, 6.353, 7.36], [-3.145, 9.084, 7.376], [-1.56, 8.171, 7.984], [0.022, 5.429, 7.96], [1.585, 2.717, 8.012], [-3.126, 5.419, 8.017], [-1.551, 2.709, 8.012], [-4.722, 8.17, 8.05], [0.022, 0.009, 8.052], [0.011, 5.459, 9.816], [-1.533, 8.205, 9.868], [1.547, 2.751, 9.877], [-1.586, 2.7, 9.903], [-3.116, 5.391, 9.935], [-4.72, 8.151, 9.964], [0.011, 0.012, 9.962], [-1.528, 6.381, 10.362], [-3.122, 9.085, 10.419], [-4.672, 6.316, 10.446], [3.161, 3.622, 10.532], [-0.022, 3.629, 10.527], [-3.132, 3.54, 10.516], [1.559, 0.979, 10.648], [-1.672, 6.615, 12.26], [-3.411, 8.843, 12.32], [0.498, 4.734, 12.306], [2.575, 2.708, 12.304], [-0.307, 2.031, 12.331], [-4.238, 6.186, 12.421], [-2.371, 4.039, 12.497], [-6.063, 8.234, 12.595], [0.356, 6.743, 13.283], [4.431, 2.647, 13.311], [2.448, 4.712, 13.291], [-1.52, 8.744, 13.312], [1.199, 3.441, 13.828], [-0.815, 5.455, 13.862], [-4.687, 9.572, 13.911], [-2.772, 7.52, 13.908], [-0.906, 3.353, 14.586], [1.075, 1.333, 14.586], [-2.901, 5.395, 14.616], [-4.841, 7.464, 14.641], [3.161, 3.416, 14.893], [1.175, 5.442, 14.889], [-2.737, 9.533, 14.933], [-0.794, 7.484, 14.918], [1.08, 3.342, 15.63], [-0.906, 5.365, 15.644], [-2.864, 7.415, 15.671], [-4.817, 9.477, 15.672], [-0.159, 2.106, 16.245], [-2.135, 4.142, 16.25], [-4.102, 6.189, 16.272], [-6.06, 8.246, 16.269], [2.48, 4.764, 17.017], [0.509, 6.805, 17.024], [-1.452, 8.852, 17.039], [4.448, 2.724, 17.033], [1.824, 2.086, 17.284], [-0.143, 4.117, 17.27], [-2.108, 6.16, 17.29], [-4.072, 8.211, 17.298], [-0.25, 2.017, 18.034], [-2.218, 4.051, 18.036], [-4.181, 6.099, 18.053], [-6.145, 8.148, 18.051], [3.221, 3.501, 18.65], [1.253, 5.541, 18.646], [-0.71, 7.589, 18.661], [-2.674, 9.631, 18.662], [1.149, 3.434, 19.408], [-0.821, 5.481, 19.411], [-2.782, 7.524, 19.425], [-4.744, 9.565, 19.42], [0.493, 0.752, 19.67], [-1.478, 2.792, 19.666], [-3.44, 4.835, 19.674], [-5.402, 6.881, 19.684], [3.135, 3.41, 20.437], [1.165, 5.447, 20.429], [-0.793, 7.497, 20.448], [-2.754, 9.547, 20.448], [1.898, 2.174, 21.032], [-0.079, 4.215, 21.023], [-2.038, 6.269, 21.049], [-3.989, 8.317, 21.062]]}}], "notes_on_the_results": {"notes": ["in cell 3 one or more of the contact's atoms have at least four N neighbours, as in their nitride, which the mixed layer's thickness can miss; the barrier is that of this reacted interface", "in cells 1, 2, 3 and 4 the two interfaces together hold much more N than the semiconductor's formula gives, as the search could add and remove atoms; a real contact with less N to draw on could have another barrier", "the search could add or remove atoms at the chemical potentials given, as if from a reservoir, and the interface energy includes what that gained; had the two crystals been their only source, with pure elements left over or the alloy's proportions shifted, the same cells would give 3.68 J/m², or less if those elements reacted in turn"]}, "run_times": ["structure search with the learned potential PET-MAD, 8 runs (114 to 254 atoms): 677 to 1,712 s each on 16 vCPUs (AMD EPYC).", "r²SCAN relaxation in our DFT code, 4 runs (206 to 254 atoms): 387 to 648 s each on 16 vCPUs (AMD EPYC, Intel Xeon).", "r²SCAN single point in our DFT code (254 atoms): 2,490 s on 16 vCPUs (AMD EPYC).", "r²SCAN single point in our DFT code, 3 runs (206 to 208 atoms): 149 to 177 s each on 16 vCPUs (AMD EPYC, Intel Xeon)."]}